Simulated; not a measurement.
{"formula": "PrPt3B", "space_group": "P4mm", "property": "Seebeck coefficient against doping and temperature", "of": {"carriers": "electrons"}, "method": {"name": "Boltzmann equation at a constant relaxation time, on r²SCAN's bands with spin–orbit coupling", "program": "VASP 6.6.1 and BoltzTraP2 26.3.1", "known_error": "In our tests on six undoped semimetals at 300 K, it had the wrong sign in four, and missed the measured coefficients by 9 to 177 μV/K. In later tests with our DFT code on ScAs and WSi₂, whose bands overlap by over 1 eV, it had the right signs, and missed their small coefficients by up to 7 μV/K. Our only test on a doped crystal whose bands overlap by over 0.1 eV in r²SCAN was Cu₃SbSe₄, which is really a semiconductor, and there it missed measured coefficients by up to 340 μV/K."}, "notes": ["The bands are VASP's, with its own PAW files, since our DFT code can't give spin–orbit coupling with the PAW files that we made to hold 4f in the core. So their gap without the coupling can differ from the ground state's.", "Each mass is that of one parabolic band with as many electrons and the same conductivity or Seebeck coefficient. Those are of the electrons alone, and count the undoped crystal's own among them.", "The values without an axis are for grains of all orientations side by side.", "While one sign of carrier conducts, the coefficient depends on how the relaxation time changes with energy, and not on its length. The second set of values has scattering in proportion to the density of states, which in doped crystals missed measurements by more, nearly always falling short, and sometimes had the wrong sign. Among undoped semimetals it had the measured sign in CoSi, NbP, NbAs, TaAs and ScAs, but on r²SCAN's bands not in Fe₂VAl.", "Doping only moves the Fermi level in the static crystal's bands, which is crude at 10²¹ per cm³. Phonon drag and polarons are left out, and whether the crystal can be so doped or so heated isn't calculated.", "The remaining notes are on the crystal's structure and ground state.", "Pr is calculated as trivalent, with its 4f electrons held in the core, so their moment and levels are left out. Its PAW file is pslibrary's, regenerated with an added f projector that was set by agreement with VASP.", "The ground state's values with spin–orbit coupling are our DFT code's without it, plus the changes that VASP finds in r²SCAN, since our DFT code can't add it with our PAW files that hold 4f electrons in the core."], "caution": "Some of these results are doubtful; see the notes after them.", "values": {"net_doping_per_cm3": [1e+18, 1e+19, 1e+20, 1e+21], "seebeck_coefficient_microvolt_per_K": {"300 K": [-2, -2, -2, -3], "600 K": [-4, -4, -4, -6], "900 K": [-4, -4, -5, -8]}, "seebeck_coefficient_with_scattering_by_density_of_states_microvolt_per_K": {"300 K": [5, 4, 4, 7], "600 K": [8, 8, 9, 15], "900 K": [11, 11, 12, 22]}, "seebeck_coefficient_by_axis_microvolt_per_K": {"a": {"300 K": [0, 0, 0, -1], "600 K": [0, 0, 0, -1], "900 K": [1, 1, 1, -1]}, "c": {"300 K": [-6, -6, -6, -6], "600 K": [-10, -10, -10, -13], "900 K": [-13, -13, -14, -18]}}, "conductivity_over_relaxation_time_1e18_per_ohm_m_s": {"300 K": [280, 280, 280, 290], "600 K": [280, 280, 280, 290], "900 K": [280, 280, 280, 290]}, "conductivity_over_relaxation_time_by_axis_1e18_per_ohm_m_s": {"a": {"300 K": [270, 270, 270, 270], "600 K": [270, 270, 270, 270], "900 K": [270, 270, 270, 270]}, "c": {"300 K": [300, 300, 300, 330], "600 K": [300, 300, 310, 330], "900 K": [310, 310, 310, 340]}}, "undoped_seebeck_coefficient_microvolt_per_K": {"300 K": -2, "600 K": -4, "900 K": -4}, "undoped_seebeck_coefficient_with_scattering_by_density_of_states_microvolt_per_K": {"300 K": 5, "600 K": 8, "900 K": 11}, "undoped_seebeck_coefficient_by_axis_microvolt_per_K": {"a": {"300 K": 0, "600 K": 0, "900 K": 1}, "c": {"300 K": -6, "600 K": -10, "900 K": -13}}, "undoped_conductivity_over_relaxation_time_1e18_per_ohm_m_s": {"300 K": 280, "600 K": 280, "900 K": 280}, "undoped_conductivity_over_relaxation_time_by_axis_1e18_per_ohm_m_s": {"a": {"300 K": 270, "600 K": 270, "900 K": 270}, "c": {"300 K": 300, "600 K": 300, "900 K": 310}}, "undoped_carriers_of_each_sign_per_cm3": {"300 K": 1.9e+21, "600 K": 1.9e+21, "900 K": 1.9e+21}, "fermi_level_above_the_conduction_band_bottom_eV": {"300 K": [0.99, 0.99, 1.0, 1.11], "600 K": [0.99, 0.99, 1.0, 1.11], "900 K": [0.98, 0.98, 0.99, 1.1]}, "conductivity_mass_in_electron_masses": {"300 K": [0.35, 0.35, 0.35, 0.38], "600 K": [0.35, 0.35, 0.35, 0.39], "900 K": [0.36, 0.36, 0.36, 0.4]}, "seebeck_mass_in_electron_masses": {"300 K": [0.62, 0.62, 0.63, 0.68], "600 K": [0.61, 0.61, 0.62, 0.68], "900 K": [0.6, 0.6, 0.61, 0.67]}, "highest_power_factor_over_relaxation_time_1e10_W_per_m_K2_s": {"300 K": 0.29, "600 K": 1.0, "900 K": 1.7}, "doping_at_that_power_factor_per_cm3": {"300 K": 1e+21, "600 K": 1e+21, "900 K": 1e+21}, "seebeck_coefficient_at_that_power_factor_microvolt_per_K": {"300 K": -3, "600 K": -6, "900 K": -8}, "overlap_of_these_bands_eV": 2.07}, "structure": {"cell": {"a": 4.036, "c": 5.092}, "sites": [["Pr", "1a", 0, 0, 0], ["Pt", "1b", 0.5, 0.5, 0.116], ["Pt", "2c", 0.5, 0, 0.5165], ["B", "1b", 0.5, 0.5, 0.7028]], "relaxed_in": "r²SCAN", "starting_structure": "a measured one from the Crystallography Open Database"}, "ground_state": {"method": "r²SCAN", "program": "our DFT code", "energy_above_hull_meV_per_atom": 0, "magnetic_order_without_4f_moments": "none"}, "notes_on_the_results": {"notes": ["The undoped crystal's own electrons and holes change the coefficient by 10 μV/K or more up to 10²⁰ per cm³ at 300 K, up to 10²¹ at 600 K and up to 10²¹ at 900 K, and the second set's often at heavier doping and lower temperature too. Those values hang on the overlap, and on giving electrons and holes the same relaxation time. r²SCAN can close a real gap. In our DFT code and without spin–orbit coupling, HSE06 gives these bands no gap.", "The bands have an overlap of 2.07 eV, against an overlap of 2.22 eV without spin–orbit coupling. A narrow gap or an overlap can change much with the method, and these results with it. The 4f electrons of Pr are held in the core. That leaves out their moments, which would scatter the carriers, and their levels, which may lie in the gap and trap them.", "Within 0.3 eV of their bottom, the conduction bands have minima at a point near k = (0.47, 0, 0.5) (4 valleys, in one spin–orbit branch). Here k is in the reciprocal axes of the conventional cell. Valleys with a barrier of under 15 meV between them count as one. Where the coupling parts the spins, a valley that is named for a point may lie beside it.", "BoltzTraP2 interpolated the bands from 803 k-points that symmetry leaves distinct, and misses further points in and around the overlap by about 7 meV.", "If the real crystal has a gap, even HSE06 may leave it too narrow or closed, since the structure was relaxed without one, which can move the bonds that set it.", "The undoped values hang on the overlap, and the coefficient above all on the assumption that electrons and holes have the same relaxation time. At 300, 600 and 900 K the two sets disagree even in its sign, so the bands alone don't settle it.", "The highest power factor is sought among the dopings of 10¹⁷ to 10²¹ per cm³ that give the coefficient the carriers' own sign, and leave the Fermi level within 0.5 eV of the overlap. At 300, 600 and 900 K it is still rising at one of those limits. At 300, 600 and 900 K its coefficient is under 100 μV/K in size, so the carriers' own conduction of heat would leave a poor thermoelectric."]}, "run_times": {"this_property": ["VASP, r²SCAN single point, 2 runs (5 atoms): 15 s (64 k-points, light settings) and 57 s (588 k-points) on 4 vCPUs (AMD EPYC).", "VASP, r²SCAN single point with band energies (5 atoms, 490 k-points, bands at 153 k-points): 2.4 min on 4 vCPUs (AMD EPYC).", "VASP, r²SCAN+SOC single point with band energies, 4 runs (5 atoms, 600 k-points): from 12 min (bands at 60 k-points) to 26 min (bands at 248 k-points) on 16 vCPUs (AMD EPYC), summing to 76 min.", "BoltzTraP2, band interpolation and Boltzmann transport (5 atoms, 18 bands, 803 irreducible k-points): 39 s on 4 vCPUs (Intel Xeon).", "BoltzTraP2, band interpolation and search for valleys (5 atoms, 18 bands, 803 irreducible k-points): 32 s on 4 vCPUs (Intel Xeon).", "Together these used 21 vCPU-hours."]}}